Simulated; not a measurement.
{"formula": "ZnCrF5", "space_group": "P2_1/c", "property": "electric field gradients and quadrupole couplings", "method": {"name": "r²SCAN+U (U = 1 eV on Cr)", "program": "dft", "known_error": "In our tests on 74 crystals, none a known magnet or with a U, 83 quadrupole couplings lay typically 10% from the measured ones, but small ones can be far off, and in four salts with nearly degenerate d orbitals Fe's Mössbauer splittings were mostly 1.6 to 3 times too large."}, "notes": ["The gradients are for atoms at rest. Vzz is the tensor's principal value of largest size. A coupling is the size of eQVzz/h, for the isotope's tabulated quadrupole moment Q (Stone, IAEA, INDC(NDS)-0833, 2021). A site's number counts its element's sites in the structure's order.", "The gradients are those of the magnetic state, whose order, uneven filling of the orbitals or slight distortion can give a site a gradient or an asymmetry that the structure's symmetry forbids. Where it makes a site's atoms differ, the largest is given. An NQR line leaves out the hyperfine field of that order, which would split it.", "The remaining notes are on the crystal's structure and ground state.", "In our tests on five chlorides and bromides, the gap in r²SCAN with a U was up to 1.5 eV too narrow. We have tested no fluoride, whose gap may be several eV too narrow.", "r²SCAN+U can choose the wrong magnetic order, or give one to a crystal that really has none."], "caution": "Some of these results are doubtful; see the notes after them.", "structure": {"cell": {"a": 5.048, "b": 9.684, "c": 7.326, "beta": 109.04}, "sites": [["Zn", "4e", -0.0113, -0.004, 0.2671], ["Cr", "4e", 0.4083, 0.2427, 0.1216], ["F", "4e", 0.0987, 0.1197, 0.0876], ["F", "4e", 0.1596, 0.1069, 0.5156], ["F", "4e", 0.2707, 0.6439, 0.837], ["F", "4e", 0.3631, 0.5895, 0.278], ["F", "4e", 0.3804, 0.1911, 0.863]], "relaxed_in": "r²SCAN+U (U = 1 eV on Cr)", "starting_structure": "a calculated one from the Alexandria database"}, "values": {"sites": {"Zn": {"Vzz_1e21_V_per_m2": 6.33, "asymmetry": 0.96, "Vzz_axis": "at 87° to its shortest bond (to F)", "isotope": "67Zn", "quadrupole_coupling_size_MHz": 18.7, "highest_NQR_line_MHz": 4.97}, "Cr": {"Vzz_1e21_V_per_m2": 2.73, "asymmetry": 0.31, "isotope": "53Cr", "quadrupole_coupling_size_MHz": 9.9, "highest_NQR_line_MHz": 5.03}, "F1": {"Vzz_1e21_V_per_m2": 10.3, "asymmetry": 0.58}, "F2": {"Vzz_1e21_V_per_m2": -9.01, "asymmetry": 0.95}, "F3": {"Vzz_1e21_V_per_m2": 14.7, "asymmetry": 0.01}, "F4": {"Vzz_1e21_V_per_m2": 13.0, "asymmetry": 0.15}, "F5": {"Vzz_1e21_V_per_m2": 11.0, "asymmetry": 0.56}}}, "ground_state": {"method": "r²SCAN+U", "program": "dft", "energy_above_hull_meV_per_atom": 50, "magnetic_order": "ferromagnetic", "kind_of_order_is_decided_in_this_method": false}, "notes_on_the_results": {"notes": ["Where the asymmetry is near 1, Vzz's sign and axis say little.", "The remaining notes are on the crystal's structure and ground state.", "The magnetic order is undecided, since the lowest states are too close to rank with confidence.", "The gap depends on the order: in r²SCAN+U and on the same k-points, another state, with opposed spins and no net moment, has a gap that is 0.07 eV wider."]}, "run_times": {"this_property": ["r²SCAN+U single point with electric field gradients (28 atoms, 120 k-points, spin-polarised): 50 s on 16 vCPUs (AMD EPYC)."]}}